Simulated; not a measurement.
{"formula": "Fr4CmO4", "space_group": "C2/m", "property": "band gap", "method": {"name": "HSE06, without phonons or spin–orbit coupling, but for the values that name the coupling", "program": "dft", "known_error": "We have no test on such magnets, and in our tests on four magnetic dioxides of actinides HSE06 missed the measured gap by 0.3 eV on average."}, "notes": ["Whether the gap is direct is judged in the zone of the magnetic cell, which is twice as large as the crystal's primitive cell and folds its bands.", "That is with the moments along c, and is only an estimate, since a magnet's band edges may be other states in the two methods.", "The remaining notes are on the crystal's structure and ground state.", "Nearly all the compounds of Cm and Fr from which the hull is built are copies of like elements' compounds, so a missing competing phase is likelier than usual.", "r²SCAN+rVV10 can choose the wrong magnetic order, or give one to a crystal that really has none."], "structure": {"cell": {"a": 14.033, "b": 3.825, "c": 10.273, "beta": 122.53}, "sites": [["Fr", "4i", 0.2069, 0, 0.8081], ["Fr", "4i", 0.4065, 0, 0.6194], ["Cm", "2a", 0, 0, 0], ["O", "4i", 0.1434, 0, 0.2249], ["O", "4i", 0.4273, 0, 0.0682]], "relaxed_in": "r²SCAN+rVV10", "starting_structure": "a guess, made by putting other elements into another crystal's structure, with its cell estimated from like compounds, by learned potentials and a fit to DFT's volumes"}, "values": {"band_gap_eV": 1.82, "gap_type": "indirect", "least_direct_gap_eV": 1.93, "band_gap_with_spin_orbit_eV": 1.79}, "ground_state": {"method": "r²SCAN+rVV10", "program": "dft", "energy_above_hull_meV_per_atom": 0, "band_gap_eV": 0.72, "band_gap_with_spin_orbit_eV": 0.7, "magnetic_order": "antiferromagnetic"}, "notes_on_the_results": {"notes": ["The gap with spin–orbit coupling is HSE06's, less the 0.03 eV that the coupling takes from the gap in r²SCAN+rVV10 on this structure.", "The coupling changes the ground state's gap by at most a third, and on average narrows its direct gaps by under a third of the least one, so the bands are taken not to be inverted by it."]}, "run_times": {"this_property": ["HSE06 single point with band energies (18 atoms, 8 k-points, bands at 5 k-points, spin-polarised): 13 min on 32 vCPUs (Intel Xeon)."]}}